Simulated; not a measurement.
{"formula": "In2USnO8", "space_group": "Cmmm", "property": "effective masses", "method": {"name": "r²SCAN without spin–orbit coupling or phonons, as the bare bands' conductivity masses, averaged over each edge's carriers at 300 K", "program": "The DFT code and BoltzTraP2 26.3.1"}, "notes": ["A carrier's mass is the harmonic mean over directions.", "The distance to the next band is the least at one k-point, among the states within 0.1 eV of the edge.", "A density-of-states mass gives the effective density of states at 300 K, and can lie under the conductivity mass where a band isn't parabolic.", "Values are capped at 50 mₑ. A heavier mass is only rough, and the interpolation's noise can make it far too light.", "In reality an actinide's 5f bands are much changed by spin–orbit coupling and by correlation, which are left out, so the figures for any edge that is made of them are only a rough guide.", "Coordinates of k are in the reciprocal axes of the conventional cell.", "The remaining notes are on the crystal's structure and ground state.", "Where empty 5f levels set the gap, that in r²SCAN can be far narrower than a hybrid functional's, and we haven't tested it against measurement.", "With spin–orbit coupling a gap in r²SCAN is usually too narrow, so it needn't be nearer the real one than the gap without."], "caution": "Some of these results are doubtful; see the notes after them.", "values": {"electron_mass_mₑ": 36, "electron_masses_by_direction_mₑ": {"along b": 19, "along a": 38, "along c": "over 50"}, "electron_density_of_states_mass_mₑ": 23, "effective_density_of_conduction_states_at_300_K_per_cm3": 2.8e+21, "conduction_bottom_at": "zone-boundary point k = (0, 1, 0)", "distance_to_the_next_conduction_band_eV": 0.39, "hole_mass_mₑ": 2.5, "hole_masses_by_direction_mₑ": {"along a": 1.8, "along c": 2.0, "along b": 9.1}, "hole_density_of_states_mass_mₑ": 4.0, "effective_density_of_valence_states_at_300_K_per_cm3": 2e+20, "valence_top_at": "Γ", "distance_to_the_next_valence_band_eV": 0.1}, "structure": {"cell": {"a": 6.782, "b": 6.997, "c": 6.653}, "sites": [["In", "4k", 0, 0, 0.2596], ["U", "2b", 0.5, 0, 0], ["Sn", "2c", 0.5, 0, 0.5], ["O", "4g", 0.1989, 0, 0], ["O", "4h", 0.2054, 0, 0.5], ["O", "8n", 0, 0.3116, 0.2488]], "relaxed_in": "r²SCAN", "starting_structure": "a calculated one from the Alexandria database"}, "ground_state": {"method": "r²SCAN", "program": "dft", "energy_above_hull_meV_per_atom": 34, "magnetic_order": "none"}, "notes_on_the_results": {"notes": ["Electrons, whose edge lies at the zone-boundary point k = (0, 1, 0): 18.6 mₑ along b, 38.5 along a and 340 along c, with a harmonic mean of 36.4. Their density-of-states mass, with all bands and valleys, is 22.9 mₑ. At the edge's own wavevector, the next band lies 0.67 eV higher. Among the states within 0.1 eV of the edge, that vertical distance falls to about 0.39 eV.", "With spin–orbit coupling the valence top is at a point near k = (0, 0.22, 0), so the holes' masses may differ from these.", "The gap of these bands, 1.98 eV, is well under HSE06's with spin–orbit coupling, 3.39, so their edges may be other states than the real ones, or have other shapes."], "on_the_method": {"known_error": "We have no test on bands as narrow as its electrons', whose masses depend strongly on the functional, and whose real carriers often hop as small polarons."}}, "run_times": {"this_property": ["r²SCAN single point with band energies, 2 runs (12 atoms, 72 k-points): 5 s (bands at 1 k-point) and 10 s (bands at 75 k-points) on 4 vCPUs (Intel Xeon).", "r²SCAN single point with band energies, 4 runs (12 atoms, 72 k-points): from 8 s to 18 s (both of those: bands at 320 k-points) on 16 vCPUs, summing to 47 s.", "BoltzTraP2, band interpolation and Boltzmann transport (12 atoms, 6 bands, 571 irreducible k-points): 12 s on 4 vCPUs (Intel Xeon).", "Together these used 14 vCPU-minutes."]}}